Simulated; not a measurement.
{"formula": "Cu2Ga2SeS3", "space_group": "C2", "property": "phonon spectrum", "method": {"name": "harmonic phonons by finite displacements in r²SCAN", "program": "The DFT code for the forces and phonopy 4.13 for the interpolation, with our own scripts for the force constants and sums", "known_error": "In our tests of r²SCAN on insulators without moments, the highest optical frequency at Γ, without any longitudinal shift, was typically 1.3% from the measured one (91 crystals) and the entropy at 298 K 1.2% (62), with nine in ten within about 6 and 4%, but one soft polar mode was 30% too low."}, "notes": ["The force constants are from frozen waves at 6 distinct wavevectors, on a superlattice that is at least 10 Å across.", "The LO–TO splitting is from Born charges and ε∞ found by perturbation theory with r²SCAN.", "The optical frequencies at Γ are without the shift of the longitudinal modes.", "The sums over the modes are given whether or not the crystal survives to each temperature, and leave out anharmonicity and thermal expansion.", "An instability between the calculated wavevectors could be missed, as could a weak one to a uniform strain.", "The Debye temperature is that of a Debye spectrum with the same mean frequency, and can lie far from the usual one, which rests on the sound waves.", "The dispersion's lines are in the reciprocal axes of the conventional cell, and run from Γ up to the wave that doubles the primitive cell. A point with * is interpolated, which is least sure for the lowest branches, and can make a real mode imaginary. At ζ = 0 the longitudinal modes have their shift for that direction.", "Wavevectors q are in the reciprocal axes of the conventional cell.", "The remaining notes are on the crystal's structure and ground state.", "r²SCAN puts Cu's and Ag's filled d levels too high, so such a compound's gap is typically 0.6 to 1.1 eV too narrow, and can close."], "values": {"has_imaginary_modes": false, "highest_frequency_cm-1": 378, "optical_frequencies_at_gamma_cm-1": [75, 82, 97, 103, 111, 118, 155, 168, 185, 192, 241, 241, 268, 268, 287, 312, 322, 337, 342, 346, 350], "highest_longitudinal_frequency_at_gamma_cm-1": 378, "frequencies_at_zone_boundary_cm-1": {"q = (1/2, 1/2, 1/2)": [63, 66, 68, 71, 74, 78, 102, 106, 146, 152, 168, 178, 187, 239, 247, 268, 278, 281, 320, 326, 335, 344, 348, 352], "q = (1, 0, 0)": [65, 74, 74, 81, 85, 88, 92, 93, 138, 140, 163, 178, 186, 241, 252, 267, 278, 287, 324, 330, 331, 338, 356, 361], "q = (0, 0, 1/2)": [66, 71, 82, 83, 87, 97, 111, 112, 130, 143, 166, 173, 192, 235, 250, 265, 278, 283, 304, 334, 339, 351, 352, 355], "q = (1, 0, 1/2)": [66, 72, 80, 83, 87, 101, 106, 110, 137, 149, 161, 171, 186, 236, 244, 260, 281, 282, 316, 327, 341, 350, 351, 358], "q = (1/2, 1/2, 0)": [66, 71, 79, 85, 91, 96, 110, 112, 135, 144, 163, 177, 183, 236, 244, 271, 275, 282, 317, 319, 344, 348, 355, 357]}, "dispersion_cm-1": {"(ζ, 0, 0)": {"ζ = 0": [0, 0, 0, 75, 82, 98, 103, 111, 118, 155, 168, 188, 192, 241, 249, 268, 275, 288, 312, 322, 337, 343, 346, 374], "ζ = 1/4*": [21, 24, 39, 75, 82, 97, 102, 109, 115, 155, 170, 187, 189, 240, 250, 267, 276, 288, 313, 323, 336, 341, 348, 372], "ζ = 1/2*": [43, 44, 71, 77, 82, 95, 98, 103, 108, 157, 174, 180, 187, 240, 251, 267, 278, 287, 317, 326, 333, 340, 351, 369], "ζ = 3/4*": [60, 61, 75, 80, 88, 92, 94, 98, 115, 155, 167, 177, 186, 241, 252, 267, 278, 287, 322, 329, 331, 339, 354, 364], "ζ = 1": [65, 74, 74, 81, 85, 88, 92, 93, 138, 140, 163, 178, 186, 241, 252, 267, 278, 287, 324, 330, 331, 338, 356, 361]}, "(0, ζ, 0)": {"ζ = 0": [0, 0, 0, 75, 82, 97, 103, 111, 118, 155, 168, 185, 193, 241, 243, 268, 275, 287, 317, 322, 342, 345, 350, 361], "ζ = 1/4*": [44, 51, 70, 78, 82, 93, 102, 111, 118, 155, 165, 184, 187, 240, 242, 270, 275, 285, 317, 318, 345, 349, 350, 359], "ζ = 1/2*": [69, 74, 74, 78, 95, 101, 109, 109, 128, 155, 155, 180, 183, 237, 243, 272, 275, 282, 317, 318, 345, 347, 356, 356], "ζ = 3/4*": [68, 74, 77, 82, 90, 95, 98, 101, 141, 143, 160, 177, 185, 240, 247, 271, 279, 280, 320, 324, 340, 343, 357, 357], "ζ = 1": [65, 74, 74, 81, 85, 88, 92, 93, 138, 140, 163, 178, 186, 241, 252, 267, 278, 287, 324, 330, 331, 338, 356, 361]}, "(0, 0, ζ)": {"ζ = 0": [0, 0, 0, 75, 82, 98, 103, 111, 118, 155, 168, 185, 192, 241, 252, 268, 270, 291, 312, 333, 337, 346, 349, 351], "ζ = 1/8*": [21, 28, 42, 77, 83, 95, 102, 111, 117, 155, 168, 184, 191, 239, 252, 266, 274, 289, 311, 332, 340, 345, 350, 351], "ζ = 1/4*": [40, 53, 77, 81, 85, 92, 99, 111, 115, 154, 168, 180, 191, 237, 251, 265, 278, 284, 309, 332, 342, 346, 351, 352], "ζ = 3/8*": [56, 70, 76, 86, 90, 98, 109, 112, 116, 150, 166, 175, 191, 236, 250, 265, 279, 283, 306, 333, 340, 350, 351, 355], "ζ = 1/2": [66, 71, 82, 83, 87, 97, 111, 112, 130, 143, 166, 173, 192, 235, 250, 265, 278, 283, 304, 334, 339, 351, 352, 355]}}, "density_of_states": {"bin_width_cm-1": 20, "percent_of_modes": [0, 0, 2, 12, 12, 8, 2, 5, 7, 5, 0, 4, 5, 8, 4, 4, 7, 13, 1]}, "mean_frequency_cm-1": 201, "mean_frequency_by_element_cm-1": {"Cu": 118, "Ga": 179, "Se": 170, "S": 281}, "debye_temperature_of_the_mean_frequency_K": 386, "widest_gap_cm-1": 42, "branch_groups": [{"branches": 13, "range_cm-1": [0, 193], "kinetic_energy_percent": {"Cu": 43, "Ga": 31, "Se": 15, "S": 11}}, {"branches": 2, "range_cm-1": [235, 254], "kinetic_energy_percent": {"Se": 46, "Ga": 38, "S": 13}}, {"branches": 3, "range_cm-1": [260, 292], "kinetic_energy_percent": {"S": 82, "Cu": 11}}, {"branches": 6, "range_cm-1": [304, 378], "kinetic_energy_percent": {"S": 80, "Ga": 19}}], "zero_point_energy_meV_per_atom": 37.4, "vibrational_free_energy_meV_per_atom": {"50 K": 37, "100 K": 33, "200 K": 16, "298 K": -11, "600 K": -137, "1000 K": -362}, "vibrational_entropy_J_per_K_mol_atoms": {"50 K": 3.4, "100 K": 10.3, "200 K": 22.3, "298 K": 31.0, "600 K": 47.5, "1000 K": 60.1}, "isochoric_heat_capacity_J_per_K_mol_atoms": {"50 K": 6.6, "100 K": 13.7, "200 K": 20.5, "298 K": 22.7, "600 K": 24.3, "1000 K": 24.7}, "isochoric_specific_heat_at_298_K_J_per_g_K": 0.411, "mean_on_site_force_constant_N_per_m": {"Cu": 65, "Ga": 169, "Se": 158, "S": 163}, "rms_displacement_along_one_axis_at_298_K_Å": {"Cu": 0.119, "Ga": 0.091, "Se": 0.089, "S": 0.089}, "rms_displacement_along_one_axis_at_0_K_Å": {"Cu": 0.052, "Ga": 0.043, "Se": 0.041, "S": 0.049}, "rms_displacement_by_axis_at_298_K_Å": {"Cu": {"a": 0.119, "b": 0.12, "c": 0.118}, "Ga": {"a": 0.09, "b": 0.092, "c": 0.093}, "Se": {"a": 0.093, "b": 0.086, "c": 0.09}, "S": {"a": 0.089, "b": 0.089, "c": 0.089}}}, "structure": {"cell": {"a": 11.926, "b": 5.38, "c": 5.397, "beta": 116.67}, "sites": [["Cu", "4c", 0.1324, 0, 0.8679], ["Ga", "4c", 0.1267, 0.4804, 0.3825], ["Se", "2a", 0, 0.7444, 0], ["S", "2b", 0, 0.2353, 0.5], ["S", "4c", 0.2498, 0.2355, 0.2522]], "relaxed_in": "r²SCAN", "starting_structure": "a calculated one from the Open Quantum Materials Database"}, "ground_state": {"method": "r²SCAN", "program": "dft", "energy_above_hull_meV_per_atom": 5, "magnetic_order": "none"}, "notes_on_the_results": {"notes": ["The zone's boundary is listed only where a wave doubles the cell. The softest mode there has 55% of its kinetic energy on Cu, 28% on Se and 10% on Ga. Cu moves furthest."]}, "run_times": {"this_property": ["r²SCAN single point, 27 runs (8 atoms, 128 k-points): 17 to 33 s each on 4 vCPUs (AMD EPYC), summing to 9.6 min.", "r²SCAN single point, 87 runs (16 atoms, 64 k-points): 8 to 28 s each on 16 vCPUs, summing to 24 min.", "r²SCAN DFPT permittivity and Born charges with their ground state (8 atoms, 128 k-points, 432-point k-mesh for the density and further k-points of its own for the field's response): 3.0 min on 16 vCPUs (Intel Xeon).", "phonopy, phonon spectrum and thermal properties from given force constants (8 atoms): 4 s on 4 vCPUs (AMD EPYC).", "phonopy, phonon density of states from given force constants (8 atoms): 3 s on 4 vCPUs (AMD EPYC).", "phonopy, phonon dispersion from given force constants (8 atoms): 2 s on 4 vCPUs (AMD EPYC).", "Together these used 7.7 vCPU-hours."]}}